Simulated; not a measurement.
{"reaction": "Ag(hfac)(thf) → Ag(hfac) + THF", "what": "Loss of thf from (hexafluoroacetylacetonato)(tetrahydrofuran)silver as a neutral molecule, in the gas", "ligands": {"hfac": "hexafluoroacetylacetonato", "thf": "tetrahydrofuran"}, "about": "Each species is calculated as one uncharged molecule in vacuum, in its lowest form found, whatever its form in a real solid, liquid or vapour. Molecules are chosen to fill series, and some have never been made.", "series": ["Loss of L from Ag(hfac)L as a neutral molecule, in the gas"], "method": {"program": "The DFT code, in Gaussian basis sets, with all electrons and scalar relativity (X2C).", "structures": "Shapes, conformers and spins were searched with the learned potential OrbMol-v2. The lowest few of each spin were then relaxed in PBE0-D3(BJ), which also gave the harmonic vibrations. That used x2c-TZVPPall on C and H, and the energies' basis on other atoms.", "energies": "Single points on those structures, each with a search for lower electronic states, in x2c-TZVPPall (quadruple zeta from K on) with added diffuse functions, and with no counterpoise correction. Open shells are unrestricted, and so is a singlet where that lowers it. Each species has the spin that is lowest in ωB97M-V, which is the main method. ωB97M(2) is a double hybrid. Its second-order term can fail badly for a partly filled d shell, above all in the first row.", "CCSD(T)": "On restricted Hartree–Fock orbitals, in x2c-TZVPPall, plus MP2's change on going to x2c-QZVPPall with added diffuse functions. Hf to Hg instead have cc-pwCVTZ-PP and cc-pwCVQZ-PP, with core potentials. The valence is correlated, with any shells just under it, and the rest is frozen. It isn't extrapolated to a complete basis.", "thermal_terms": "An ideal gas at 1 bar, of rigid rotors with PBE0-D3(BJ)'s unscaled harmonic vibrations. The entropy of modes under about 100 cm⁻¹ is damped by Grimme's formula. Only one conformer counts, so entropies and free energies of floppy molecules are rough. All the methods share these terms, and the spin–orbit shift.", "charges_and_bond_orders": "Intrinsic charges and spin populations come from the DFT code's own form of intrinsic atomic orbitals, and bond orders are Wiberg–Mayer indices in similar orbitals.", "spin_orbit_coupling": "Its shift is that of self-consistent two-component PBE0, in a triple-zeta basis with spin–orbit core potentials on heavy atoms. A light degenerate radical has its first-order lowering instead, and a free F, Cl or Br atom has its hydride's shift plus that lowering (an atom's from the DFT code's built-in PBE atom)."}, "check_against_measurements": "This reaction counts as unchecked, as the check had too few cases like it. On 25 measured binding enthalpies of neutral ligands (mostly CO on transition metals, and amines and ethers on group 13), ωB97M-V is off by a mean of 13 kJ/mol (12%), and misses the marks that were set beforehand.", "check_of_the_search": "Of 139 random reactions that were searched again, with 2.5 times the effort and other random starts, 0 of 263 species and 2 of 32 saddles came out over 4 kJ/mol lower. The largest fall in a barrier was 41 kJ/mol (13%). The reaction enthalpies moved by a mean of 0.1 kJ/mol (0.04%). That leaves out 1 whose repeat hadn't ended.", "products_less_reactants": {"enthalpy_at_298_K_kJ_per_mol": {"ωB97M-V": 76.3, "PBE0-D3(BJ)": 75.4, "r²SCAN-D4": 87.1, "ωB97M(2)": 82.7, "CCSD(T)": 84.8}, "agreement": "The 5 values agree on its sign. They span 12 kJ/mol, or 15% of ωB97M-V's.", "its_parts_kJ_per_mol": {"ωB97M-V electronic energy": 82.9, "spin–orbit shift": 0.3, "PBE0-D3(BJ) zero-point energy": -4.7, "heating to 298 K": -2.2}, "PBE0-D3(BJ)_entropy_at_298_K_J_per_mol_K": 163, "ωB97M-V_Gibbs_energy_at_1_bar_kJ_per_mol": {"298 K": 28, "500 K": -9, "700 K": -45}, "D3(BJ)_dispersion's_part_of_PBE0's_value_kJ_per_mol": 15.3}, "the_broken_bond_in_PBE0-D3(BJ)": {"ligand": "thf", "distances_Å": {"Ag–O": 2.242}, "bond_order": 0.19, "relaxed_force_constant_N_per_m": 67, "ligand's_intrinsic_charge_e": 0.1, "ligand's_Bader_charge_e": 0.09, "electronic_energy_to_part_the_unrelaxed_fragments_kJ_per_mol": 91, "their_relaxation_afterwards_kJ_per_mol": {"the rest": -6, "the ligand": -3}}, "ceilings_on_the_rate": {"method": "A rough ceiling, as no path was searched: the equilibrium constant, times the rate at which the two products would rejoin if every collision of hard spheres 5 Å across did so, and at most kT/h. A barrier to rejoining, a change of spin or the need to line up makes the real rate lower, perhaps by powers of ten. It's the forward rate alone, in the high-pressure limit, so a small molecule at a reactor's pressure can be far slower, and a surface far faster. The rates aren't checked against measurements, and an error of 10 kJ/mol changes one 8-fold at 300 °C. The methods share their entropies, whose error can be tenfold too, and isn't in the spread.", "200 °C": {"log10_of_the_rate_per_s": {"ωB97M-V": 10.1, "PBE0-D3(BJ)": 10.2, "r²SCAN-D4": 8.9, "ωB97M(2)": 9.4, "CCSD(T)": 9.2}, "spread_across_methods_in_powers_of_ten": 1.3, "in_ωB97M-V": {"set_by": "the products' parting", "ΔH_kJ_per_mol": 74, "log10_of_the_prefactor_of_exp(−ΔH/RT)_per_s": 18.2}}, "300 °C": {"log10_of_the_rate_per_s": {"ωB97M-V": 11.7, "PBE0-D3(BJ)": 11.7, "r²SCAN-D4": 10.7, "ωB97M(2)": 11.1, "CCSD(T)": 10.9}, "spread_across_methods_in_powers_of_ten": 1.1, "in_ωB97M-V": {"set_by": "the products' parting", "ΔH_kJ_per_mol": 72, "log10_of_the_prefactor_of_exp(−ΔH/RT)_per_s": 18.2}}, "400 °C": {"log10_of_the_rate_per_s": {"ωB97M-V": 12.7, "PBE0-D3(BJ)": 12.8, "r²SCAN-D4": 11.9, "ωB97M(2)": 12.2, "CCSD(T)": 12.1}, "spread_across_methods_in_powers_of_ten": 0.9, "in_ωB97M-V": {"set_by": "the products' parting", "ΔH_kJ_per_mol": 70, "log10_of_the_prefactor_of_exp(−ΔH/RT)_per_s": 18.2}}}, "species": [{"species": "Ag(hfac)(thf)", "name": "(hexafluoroacetylacetonato)(tetrahydrofuran)silver", "formula": "C9H9AgF6O3", "spin": "singlet", "starts_relaxed": {"by the learned potential": 48, "by DFT, until clearly higher": 4}, "in_PBE0-D3(BJ)": {"bonds_to_the_centre": [{"ligand": "hfac", "count": 1, "binds": "by 2 of its 2 possible donor atoms", "distances_Å": {"Ag–O": [2.149, 2.357]}, "sum_of_those_bonds'_orders": 0.37, "ligand's_intrinsic_charge_e": -0.8}, {"ligand": "thf", "count": 1, "distances_Å": {"Ag–O": 2.242}, "bond_order": 0.19, "relaxed_force_constant_N_per_m": 67, "ligand's_intrinsic_charge_e": 0.1}], "angles_degrees": {"O–Ag–O": [85, 104, 171]}, "centre's_charge_e": {"intrinsic": 0.71, "Bader": 0.7}, "dipole_moment_D": 7.26, "highest_filled_level_eV": -6.97, "orbital_gap_eV": 5.09, "zero_point_energy_kJ_per_mol": 486.5, "entropy_at_298_K_J_per_mol_K": 623, "strongest_harmonic_infrared_bands_[cm⁻¹,km/mol]": [[1185, 657], [1230, 463], [1283, 357], [1588, 413], [1721, 477]], "atoms_Å": "Ag 0.000 0.000 0.000; F 4.381 -1.830 2.726; C 3.176 -2.132 2.237; F 2.422 -2.551 3.256; F 3.329 -3.156 1.394; C 2.485 -0.953 1.518; O 1.361 -1.271 1.074; C 3.181 0.252 1.463; C 2.722 1.429 0.855; C 3.659 2.658 0.910; F 3.047 3.671 1.531; F 3.954 3.062 -0.330; F 4.812 2.435 1.544; O 1.657 1.655 0.264; H 4.152 0.280 1.927; C -1.116 3.324 -0.805; C -0.484 2.849 -2.129; C -1.194 1.533 -2.416; O -1.624 1.050 -1.134; C -2.112 2.223 -0.464; H -0.350 3.407 -0.036; H -1.613 4.289 -0.899; H 0.586 2.692 -1.996; H -0.625 3.560 -2.943; H -2.086 1.680 -3.036; H -0.570 0.767 -2.872; H -3.110 2.442 -0.857; H -2.192 1.994 0.597"}}, {"species": "Ag(hfac)", "name": "(hexafluoroacetylacetonato)silver", "formula": "C5HAgF6O2", "spin": "singlet", "spins_tried": ["singlet", "triplet"], "starts_relaxed": {"by the learned potential": 30, "by DFT, until clearly higher": 5}, "in_PBE0-D3(BJ)": {"bonds_to_the_centre": [{"ligand": "hfac", "count": 1, "binds": "by 2 of its 2 possible donor atoms", "distances_Å": {"Ag–O": [2.201, 2.201]}, "sum_of_those_bonds'_orders": 0.43, "ligand's_intrinsic_charge_e": -0.78}], "angles_degrees": {"O–Ag–O": [90]}, "centre's_charge_e": {"intrinsic": 0.79, "Bader": 0.75}, "dipole_moment_D": 4.75, "highest_filled_level_eV": -7.44, "orbital_gap_eV": 4.45, "zero_point_energy_kJ_per_mol": 174.4, "entropy_at_298_K_J_per_mol_K": 490, "strongest_harmonic_infrared_bands_[cm⁻¹,km/mol]": [[1191, 674], [1233, 418], [1286, 344], [1548, 425], [1709, 413]], "atoms_Å": "Ag 0.000 0.000 0.000; F 0.811 1.097 5.278; C 1.409 0.657 4.170; F 1.887 -0.562 4.426; F 2.444 1.461 3.922; C 0.475 0.608 2.939; O 1.060 0.189 1.920; C -0.845 1.024 3.128; C -1.854 1.063 2.161; C -3.243 1.563 2.616; F -4.158 0.613 2.410; F -3.295 1.901 3.906; F -3.596 2.635 1.904; O -1.836 0.755 0.952; H -1.114 1.347 4.119"}}, {"species": "THF", "name": "tetrahydrofuran", "formula": "C4H8O", "smiles": "C1CCOC1", "spin": "singlet"}], "run_times": ["search over shapes, conformers and spins, with the learned potential OrbMol-v2, 3 runs (13 to 28 atoms): 16 to 280 s each on 4 vCPUs (AMD EPYC).", "PBE0-D3(BJ) relaxations and vibrations, in the DFT code (28 atoms): 1,728 s on 16 vCPUs (Intel Xeon).", "single points in four functionals, with PBE0's charges and bond orders, in the DFT code (28 atoms): 259 s on 16 vCPUs (AMD EPYC).", "PBE0-D3(BJ) relaxations and vibrations, in the DFT code (15 atoms): 1,056 s on 8 vCPUs (AMD EPYC).", "single points in four functionals, with PBE0's charges and bond orders, in the DFT code (15 atoms): 303 s on 8 vCPUs (AMD EPYC).", "PBE0-D3(BJ) relaxations and vibrations, in the DFT code (13 atoms): 22 s on 4 vCPUs (AMD EPYC).", "single points in four functionals, with PBE0's charges and bond orders, in the DFT code (13 atoms): 46 s on 4 vCPUs (AMD EPYC).", "PBE0 single points without and with spin–orbit coupling, in the DFT code (28 atoms): 35 s on 16 vCPUs (AMD EPYC).", "CCSD(T) in a triple-zeta basis, and MP2 in a quadruple-zeta one, in the DFT code, 2 runs (15 to 28 atoms): 37 to 95 s each on one H200.", "PBE0 single points without and with spin–orbit coupling, in the DFT code (15 atoms): 24 s on 8 vCPUs (AMD EPYC).", "PBE0 single points without and with spin–orbit coupling, in the DFT code (13 atoms): 5 s on 4 vCPUs (AMD EPYC).", "CCSD(T) in a triple-zeta basis, and MP2 in a quadruple-zeta one, in the DFT code (13 atoms): 18 s on 16 vCPUs (AMD EPYC).", "PBE0-D3(BJ) single points of the two unrelaxed fragments, in the DFT code (15 atoms): 38 s on 8 vCPUs (AMD EPYC)."]}